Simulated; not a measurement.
{"formula": "K2GeI2Cl2", "space_group": "I4/mmm", "property": "electric field gradients and quadrupole couplings", "method": {"name": "r²SCAN+rVV10", "program": "dft", "known_error": "In our tests on 74 crystals, 83 quadrupole couplings of various elements lay typically 10% from the measured ones, and within 25% four times in five, though small ones can be far off."}, "notes": ["The gradients are for atoms at rest. Vzz is the tensor's principal value of largest size. A coupling is the size of eQVzz/h, for the isotope's tabulated quadrupole moment Q (Stone, IAEA, INDC(NDS)-0833, 2021).", "Spin–orbit coupling is left out, which can move the gradients at and beside I. In our tests it moved some heavy elements' by next to nothing, and Bi's in Bi₂Se₃ by over half.", "The remaining notes are on the crystal's structure and ground state.", "The gap of a halide in r²SCAN+rVV10 is typically 25 to 35% too narrow, by our tests."], "values": {"sites": {"K": {"Vzz_1e21_V_per_m2": 0.108, "asymmetry": 0.0, "isotope": "39K", "quadrupole_coupling_size_MHz": 0.157, "highest_NQR_line_MHz": 0.078}, "Ge": {"Vzz_1e21_V_per_m2": -4.16, "asymmetry": 0.0, "isotope": "73Ge", "quadrupole_coupling_size_MHz": 19.7, "highest_NQR_line_MHz": 3.29}, "I": {"Vzz_1e21_V_per_m2": 22.4, "asymmetry": 0.0, "isotope": "127I", "quadrupole_coupling_size_MHz": 372, "highest_NQR_line_MHz": 112}, "Cl": {"Vzz_1e21_V_per_m2": 12.5, "asymmetry": 0.21, "Vzz_axis": "at right angles to c (towards a neighbouring Ge)", "isotope": "35Cl", "quadrupole_coupling_size_MHz": 24.7, "highest_NQR_line_MHz": 12.4}}}, "structure": {"cell": {"a": 5.177, "c": 17.541}, "sites": [["K", "4e", 0, 0, 0.3727], ["Ge", "2a", 0, 0, 0], ["I", "4e", 0, 0, 0.1701], ["Cl", "4c", 0, 0.5, 0]], "relaxed_in": "r²SCAN+rVV10", "starting_structure": "a calculated one from the Open Quantum Materials Database"}, "ground_state": {"method": "r²SCAN+rVV10", "program": "dft", "energy_above_hull_meV_per_atom": 29, "magnetic_order": "none"}, "notes_on_the_results": {"notes": ["By Löwdin's projections, Cl's p orbital along the axis of Vzz holds 1.63 electrons, and the two across it 1.94 each on average. These counts move charge from anions to cations, so they compare only between sites with like neighbours, and to about 0.03 electron. In our tests such counts followed large changes of a gradient, but not always those of about 10%."]}, "run_times": {"this_property": ["r²SCAN+rVV10 single point with electric field gradients (7 atoms, 147 k-points): 18 s on 4 vCPUs (Intel Xeon).", "r²SCAN+rVV10 single point (7 atoms, 147 k-points): 21 s on 4 vCPUs (Intel Xeon).", "Together these used 2.6 vCPU-minutes."]}}